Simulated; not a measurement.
{"material": "amorphous SiO₂/largely crystalline HfO₂ with an oxide layer of 50% In and 50% Nb, at 10.9×10¹⁴ cations/cm²", "family": "thinner and thicker dipole layers between amorphous silica and largely crystalline hafnia", "design": {"dopant": "Nb", "codopant": "In", "share": 50, "cations": 12}, "added_cations_1e14_per_cm2": {"In": 5.44, "Nb": 5.44}, "method": "Learned potentials made this structure. NEP89 quenched the two films, and PET-MAD relaxed them, and then, with every mass set to 25 u, melted the middle of the stack at 5000 K, held it at 3200 K for 4.5 ps, cooled it to 1400 K in 9 ps and then to 100 K, and relaxed it. r²SCAN at 500 eV (PAW, Γ point, dipole correction) then relaxed it for up to 12 steps, towards 0.12 eV/Å. Atoms tagged 0 stayed where the potentials put them, and those tagged 2 moved as one body. The undoped stacks' and crystalline oxides' values were calculated beforehand in the DFT code, with the same PAW files. A threshold shift is the vacuum step of a blank, which is the same stack with a layer of HfO₂, less this stack's. The blank's layer has as many cations as this one. What HSE06 adds to the blank is taken from a blank with eight. No cell was tested for whether bonds still join the silica to the hafnia.", "check_against_measurements": "At this dose the method failed its check. With La, Al and Y, mean shifts from the blank were 0.37 V off, where predicting no shift gives 0.29, though the three came out in the measured order. From the stack with no layer, which wasn't the check's zero, they were 0.20 V off. The measured values were interpolated or scaled from other doses, and the other elements and quantities are unchecked at this one. No measured shift was compared for In. No measured shift was compared for Nb.", "limits": "There is no silicon channel, gate metal or fixed charge, and the layer was put at the interface by hand. The potentials have no explicit long-range electrostatics. PET-MAD's energies favour large dipoles more than r²SCAN's do, so it probably exaggerates differences between layers. The slab's free faces can set its gap. The melt's height is fixed by an assumed volume for each oxide, which the added thickness mostly repeats.", "note": "This is one small glass. Its step scatters from glass to glass by 0.6 to 1.2 V, depending on the layer, so only the mean of many is a prediction. A state's shares are as the DFT code divides it among the atoms, and another division would give other shares.", "zero_of_the_shifts": "The blank only adds HfO₂ to HfO₂, which should shift nothing, yet its vacuum step lies 0.41 ± 0.05 V from that of the stack with no layer, for an unknown cause. So the zero of these shifts is unsure by about that much, and those from the blank were mostly more negative than the measured ones. This layer's mean shift is negative from the blank and positive from the stack with no layer, so the calculation doesn't show which way it moves a threshold.", "threshold_shift_of_all_cells_V": {"mean": -0.185, "standard_error": 0.071, "cells": 127, "mean_from_the_stack_with_no_layer": 0.226}, "r2SCAN": {"vacuum_step_hafnia_less_silica_eV": -2.152, "slab_gap_eV": 2.543, "highest_filled_state_shares": {"O": 0.95, "Si": 0.04, "Hf": 0.0, "Nb": 0.0, "In": 0.01}, "lowest_empty_state_shares": {"O": 0.34, "Si": 0.0, "Hf": 0.04, "Nb": 0.6, "In": 0.02}, "threshold_shift_V": 0.438, "largest_force_left_eV_per_angstrom": 0.505, "dopants": {"In": {"effective_coordination_number": 4.44, "oxygen_bond_angstrom": 2.109, "share_of_its_oxygens_on_Si": 0.54, "share_of_its_oxygens_on_Hf": 0.27}, "Nb": {"effective_coordination_number": 4.35, "oxygen_bond_angstrom": 1.904, "share_of_its_oxygens_on_Si": 0.24, "share_of_its_oxygens_on_Hf": 0.52}}, "Si_O_Si_bridges": 38, "oxygens_on_one_Si": 20, "O_O_bonds": 0}, "structure_from_the_learned_potentials": {"cell_angstrom": [10.5, 10.5, 31.0], "elements": "O Si Si O O Si Si O O Si O O O O O O Si Si O O O O O Si O O O O O Si O O Si Si Si O O O O O Si O Si O O Si O Si O O O O O O Si Si Si O Si O Si O O O O O Si Si Si O O O O O O O Hf O O Hf Hf O Hf O Hf O O Hf O O O Hf O O Hf O Hf O O Hf O O O O Hf O O O Hf Hf O O O Hf O Hf O Hf O O O Hf O Hf O Hf O O O Hf O O Hf O O Hf O Hf O O O Hf O O O O O Nb Nb O Nb O O O O O In In Nb O O O O In In O O O In O In O O O Nb Nb O O O O", "tags": "011101101001001000001100111100000101100011010011010001100011010011011000122121121211212112122221111211222212211222212111211221121211122122112122111111111111111111111111111111111111", "positions_angstrom": [[3.617, 1.126, 7.477], [7.843, 1.472, 11.734], [9.279, 1.023, 14.249], [0.385, 1.384, 14.449], [2.63, 7.328, 5.65], [5.542, 4.424, 11.525], [7.158, 2.732, 15.765], [6.095, 4.151, 5.887], [1.976, 8.362, 10.048], [1.507, 3.139, 6.273], [9.418, 0.23, 6.104], [0.426, 4.722, 9.968], [2.141, 4.634, 6.034], [0.182, 6.115, 6.096], [5.896, 3.29, 10.393], [10.441, 2.784, 5.94], [6.279, 2.517, 6.077], [1.749, 6.162, 6.426], [7.219, 9.412, 6.955], [8.988, 1.961, 8.027], [10.432, 1.194, 10.18], [4.721, 6.734, 14.159], [2.459, 2.173, 5.376], [8.832, 9.543, 7.056], [2.246, 3.795, 14.596], [0.001, 7.047, 11.141], [8.517, 5.453, 10.914], [0.892, 9.315, 12.306], [9.32, 8.074, 6.66], [2.61, 7.685, 8.746], [4.846, 8.746, 6.417], [6.202, 2.205, 7.676], [6.778, 5.261, 6.877], [0.696, 7.092, 15.992], [9.443, 6.507, 7.032], [7.86, 0.863, 10.23], [6.043, 9.795, 14.674], [1.699, 2.822, 7.868], [9.465, 6.393, 8.663], [7.808, 2.2, 5.625], [8.314, 4.46, 12.186], [4.2, 4.067, 12.436], [3.26, 8.761, 6.193], [5.52, 5.884, 10.766], [5.09, 1.649, 5.36], [9.194, 1.832, 6.402], [6.896, 4.34, 16.122], [1.242, 8.022, 11.445], [9.324, 9.931, 8.555], [4.929, 8.232, 11.352], [3.969, 6.852, 9.059], [2.619, 8.9, 7.671], [6.53, 4.688, 8.377], [8.909, 0.686, 12.732], [2.904, 3.329, 13.13], [3.077, 2.262, 8.504], [6.088, 8.315, 7.323], [6.265, 6.781, 6.833], [9.876, 5.881, 10.136], [2.727, 1.851, 10.003], [3.602, 1.123, 5.846], [7.348, 7.39, 15.18], [8.343, 5.433, 6.533], [1.749, 6.509, 8.034], [2.344, 3.31, 17.586], [9.285, 4.816, 13.402], [5.746, 3.326, 8.754], [9.176, 0.884, 9.267], [5.206, 7.303, 10.012], [5.972, 8.356, 8.956], [3.092, 10.142, 5.343], [4.138, 3.494, 8.604], [8.548, 2.947, 11.657], [0.311, 7.788, 23.633], [0.359, 9.539, 25.588], [0.713, 8.066, 20.424], [1.725, 9.538, 24.113], [4.693, 5.155, 17.513], [10.344, 3.965, 16.55], [6.974, 2.531, 24.132], [10.024, 7.117, 21.677], [5.563, 0.786, 23.643], [8.079, 4.094, 20.935], [0.728, 4.935, 19.026], [9.566, 4.282, 25.224], [5.749, 2.158, 15.307], [8.418, 9.535, 25.654], [0.655, 8.929, 18.53], [2.112, 1.605, 19.714], [8.085, 4.281, 23.845], [9.711, 6.418, 16.215], [6.974, 6.032, 24.131], [3.161, 9.536, 25.648], [8.42, 6.035, 25.653], [1.725, 2.537, 24.111], [2.351, 9.507, 21.958], [6.206, 7.65, 21.529], [9.51, 2.655, 20.179], [6.119, 4.371, 20.141], [6.977, 9.533, 24.127], [4.833, 10.423, 17.672], [4.671, 7.831, 16.89], [5.604, 2.531, 25.604], [5.558, 4.28, 23.645], [1.724, 6.038, 24.113], [2.84, 7.788, 23.829], [6.978, 5.852, 22.033], [8.088, 7.783, 23.84], [9.564, 7.784, 25.223], [4.68, 4.368, 21.537], [4.444, 2.358, 21.679], [5.56, 7.776, 23.645], [8.419, 2.531, 25.657], [9.566, 0.784, 25.222], [5.605, 6.029, 25.604], [8.866, 1.385, 18.733], [0.308, 4.286, 23.632], [2.892, 0.94, 21.443], [7.125, 6.592, 17.926], [9.66, 7.299, 18.54], [0.361, 2.537, 25.589], [6.207, 3.914, 18.142], [7.259, 1.003, 19.786], [4.307, 4.285, 25.226], [5.603, 9.533, 25.594], [2.661, 7.612, 21.224], [8.221, 7.764, 20.731], [2.842, 0.785, 23.827], [7.113, 2.648, 21.994], [4.307, 7.784, 25.226], [3.12, 4.499, 20.249], [4.415, 6.586, 21.562], [3.403, 1.327, 18.136], [2.838, 4.29, 23.83], [0.36, 6.035, 25.59], [6.068, 0.912, 21.323], [0.313, 0.791, 23.632], [4.308, 0.784, 25.224], [0.687, 8.603, 16.563], [1.718, 2.49, 22.071], [8.091, 0.783, 23.837], [2.835, 5.291, 18.345], [3.162, 2.536, 25.64], [3.162, 6.038, 25.645], [6.381, 1.375, 12.34], [1.578, 3.661, 12.242], [2.571, 1.157, 16.247], [1.215, 2.462, 16.286], [3.998, 7.886, 12.974], [4.903, 2.548, 18.468], [9.815, 5.254, 17.754], [7.476, 9.327, 17.46], [8.33, 4.485, 18.762], [4.437, 0.116, 20.408], [0.045, 1.538, 17.351], [1.495, 6.256, 22.014], [1.782, 0.18, 13.45], [1.024, 3.445, 20.45], [7.878, 7.971, 18.76], [8.99, 10.135, 15.065], [3.226, 1.719, 13.238], [3.092, 7.244, 19.257], [3.58, 9.591, 13.638], [5.113, 0.935, 13.815], [0.73, 5.099, 13.637], [2.537, 9.717, 18.534], [7.547, 2.28, 17.329], [6.648, 9.57, 22.035], [0.972, 2.869, 10.357], [1.632, 6.209, 17.02], [5.779, 6.219, 15.952], [2.442, 7.136, 12.247], [9.622, 10.037, 18.967], [8.41, 2.266, 14.836], [7.45, 9.142, 15.559], [4.358, 8.81, 18.357], [5.859, 8.251, 19.589], [9.616, 5.268, 21.309], [6.738, 4.542, 12.619], [1.151, 6.902, 14.472]]}, "structure_after_r2SCAN": {"cell_angstrom": [10.5, 10.5, 31.0], "elements": "O Si Si O O Si Si O O Si O O O O O O Si Si O O O O O Si O O O O O Si O O Si Si Si O O O O O Si O Si O O Si O Si O O O O O O Si Si Si O Si O Si O O O O O Si Si Si O O O O O O O Hf O O Hf Hf O Hf O Hf O O Hf O O O Hf O O Hf O Hf O O Hf O O O O Hf O O O Hf Hf O O O Hf O Hf O Hf O O O Hf O Hf O Hf O O O Hf O O Hf O O Hf O Hf O O O Hf O O O O O Nb Nb O Nb O O O O O In In Nb O O O O In In O O O In O In O O O Nb Nb O O O O", "tags": "011101101001001000001100111100000101100011010011010001100011010011011000122121121211212112122221111211222212211222212111211221121211122122112122111111111111111111111111111111111111", "positions_angstrom": [[3.617, 1.126, 7.477], [8.034, 1.399, 11.771], [9.67, 0.772, 14.09], [0.766, 1.181, 14.263], [2.63, 7.328, 5.65], [5.72, 4.43, 11.463], [7.548, 2.431, 15.628], [6.095, 4.151, 5.887], [1.922, 8.419, 9.984], [1.507, 3.139, 6.273], [9.418, 0.23, 6.104], [0.546, 4.767, 9.994], [2.141, 4.634, 6.034], [0.182, 6.115, 6.096], [6.014, 3.252, 10.37], [10.441, 2.784, 5.94], [6.279, 2.517, 6.077], [1.749, 6.162, 6.426], [7.219, 9.412, 6.955], [8.988, 1.961, 8.027], [10.508, 1.184, 10.126], [4.93, 6.499, 13.918], [2.459, 2.173, 5.376], [8.832, 9.543, 7.056], [2.735, 3.546, 14.511], [-0.096, 7.087, 11.066], [8.575, 5.308, 10.843], [1.005, 9.101, 12.372], [9.32, 8.074, 6.66], [2.61, 7.685, 8.746], [4.846, 8.746, 6.417], [6.202, 2.205, 7.676], [6.778, 5.261, 6.877], [1.466, 7.052, 15.763], [9.443, 6.507, 7.032], [7.932, 0.898, 10.239], [6.453, 9.549, 14.57], [1.699, 2.822, 7.868], [9.465, 6.393, 8.663], [7.808, 2.2, 5.625], [8.487, 4.421, 12.195], [4.346, 4.07, 12.296], [3.26, 8.761, 6.193], [5.666, 5.875, 10.697], [5.09, 1.649, 5.36], [9.194, 1.832, 6.402], [7.321, 4.072, 15.776], [1.248, 7.894, 11.344], [9.324, 9.931, 8.555], [4.825, 8.12, 11.387], [3.969, 6.852, 9.059], [2.619, 8.9, 7.671], [6.53, 4.688, 8.377], [9.169, 0.506, 12.593], [3.157, 3.189, 12.947], [3.077, 2.262, 8.504], [6.088, 8.315, 7.323], [6.265, 6.781, 6.833], [9.906, 5.855, 10.105], [2.745, 1.846, 10.009], [3.602, 1.123, 5.846], [7.798, 7.082, 14.902], [8.343, 5.433, 6.533], [1.749, 6.509, 8.034], [3.046, 3.165, 17.304], [9.533, 4.9, 13.31], [5.746, 3.326, 8.754], [9.22, 0.886, 9.249], [5.215, 7.292, 10.004], [5.972, 8.356, 8.956], [3.092, 10.142, 5.343], [4.138, 3.494, 8.604], [8.752, 2.875, 11.79], [1.106, 7.552, 23.38], [1.155, 9.303, 25.335], [1.437, 7.776, 20.118], [2.521, 9.302, 23.86], [5.274, 5.012, 17.204], [11.1, 3.968, 16.01], [7.77, 2.295, 23.879], [10.776, 6.889, 21.423], [6.358, 0.55, 23.39], [8.846, 3.883, 20.723], [1.45, 4.626, 18.742], [10.361, 4.046, 24.971], [6.111, 1.774, 15.371], [9.213, 9.299, 25.4], [1.387, 8.705, 18.238], [2.958, 1.404, 19.428], [8.881, 4.045, 23.592], [10.495, 6.312, 15.791], [7.769, 5.796, 23.878], [3.956, 9.3, 25.395], [9.215, 5.799, 25.4], [2.52, 2.301, 23.858], [3.047, 9.272, 21.703], [6.971, 7.411, 21.298], [10.228, 2.425, 19.998], [6.924, 4.186, 19.932], [7.773, 9.297, 23.874], [5.583, 10.29, 17.51], [5.391, 7.685, 16.664], [6.399, 2.295, 25.351], [6.354, 4.045, 23.392], [2.519, 5.802, 23.86], [3.636, 7.552, 23.576], [7.788, 5.635, 21.801], [8.884, 7.547, 23.587], [10.36, 7.548, 24.97], [5.443, 4.124, 21.297], [5.229, 2.114, 21.4], [6.355, 7.541, 23.392], [9.214, 2.295, 25.404], [10.362, 0.548, 24.969], [6.4, 5.794, 25.351], [9.573, 1.243, 18.488], [1.104, 4.05, 23.379], [3.673, 0.687, 21.169], [7.655, 6.092, 17.719], [10.282, 7.056, 18.172], [1.157, 2.301, 25.336], [6.951, 3.929, 17.884], [8.015, 0.715, 19.557], [5.103, 4.049, 24.973], [6.399, 9.298, 25.341], [3.42, 7.382, 20.992], [8.952, 7.464, 20.405], [3.638, 0.549, 23.574], [7.892, 2.418, 21.75], [5.103, 7.548, 24.973], [3.867, 4.305, 20.016], [5.176, 6.334, 21.354], [4.208, 1.268, 17.811], [3.634, 4.054, 23.576], [1.156, 5.799, 25.337], [6.859, 0.65, 21.097], [1.109, 0.555, 23.378], [5.104, 0.548, 24.971], [1.412, 8.576, 16.234], [2.506, 2.249, 21.806], [8.886, 0.548, 23.584], [3.532, 5.117, 18.171], [3.957, 2.3, 25.387], [3.957, 5.802, 25.392], [6.611, 1.322, 12.462], [1.693, 3.498, 12.308], [3.224, 0.966, 16.001], [1.925, 2.318, 16.009], [3.862, 7.616, 12.955], [5.59, 2.566, 18.253], [10.631, 5.135, 17.45], [8.112, 8.923, 17.254], [9.217, 4.294, 18.47], [5.23, -0.225, 20.26], [0.614, 1.666, 17.119], [2.257, 6.034, 21.763], [2.095, 0.114, 13.047], [1.745, 3.171, 20.197], [8.427, 7.524, 18.469], [9.411, 9.853, 14.868], [3.561, 1.583, 12.97], [3.89, 7.021, 19.052], [3.753, 9.391, 13.63], [5.321, 0.65, 13.84], [0.921, 4.885, 13.932], [3.258, 9.469, 18.283], [8.099, 2.186, 17.192], [7.483, 9.316, 21.792], [0.99, 2.887, 10.38], [2.151, 6.238, 17.052], [6.171, 5.909, 15.479], [2.446, 6.881, 11.922], [10.539, 10.003, 18.639], [8.793, 1.988, 14.705], [7.886, 8.827, 15.328], [5.072, 8.652, 18.137], [6.567, 7.952, 19.364], [10.407, 5.047, 21.055], [6.893, 4.52, 12.602], [2.153, 6.63, 14.382]]}, "run_times": ["melt and quench of 2 cells with the learned potential PET-MAD, 64 runs (180 atoms): 2,372 to 5,645 s each on 4 vCPUs (AMD EPYC, Intel Xeon).", "r²SCAN relaxation, 128 runs (180 atoms): 135 to 1,018 s each on 16 vCPUs (AMD EPYC, Intel Xeon).", "HSE06 single point, 4 runs (180 atoms): 771 to 895 s each on 16 vCPUs (AMD EPYC)."]}